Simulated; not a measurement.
{"formula": "BaZnOS", "space_group": "Cmcm", "property": "relaxed structure and formation energy", "method": {"name": "r²SCAN", "program": "dft", "known_error": "On compounds other than oxides and halides in our tests, it missed measured formation enthalpies by 0.06 eV per atom and volumes by 1.6% on average. Its competing phases and elements may have used one too. Put on one zero, their energies agreed within 0.13 meV per atom in nine of ten, but about one magnetic run in fifty ended in another state."}, "notes": ["A learned potential took the relaxation's first steps, and DFT finished it. No distortion of lower symmetry was looked for, except any that an order of spins or orbitals brings, so the crystal may be unstable against one.", "The hull is built from a list of measured and predicted phases of these elements, in the same method. Most of those were relaxed by a learned potential and then loosely by DFT, which in a few left the potential's cell as it was.", "Our list of phases has no other structure of this formula, so none was compared.", "The gap in r²SCAN is typically 20 to 30% too narrow, by our tests."], "values": {"formation_energy_eV_per_atom": -2.054, "energy_above_hull_meV_per_atom": 0, "cohesive_energy_eV_per_atom": 4.38, "band_gap_eV": 2.69, "gap_is_direct": false, "least_direct_gap_eV": 2.97, "density_g_per_cm3": 5.33, "volume_Å3_per_atom": 19.53, "magnetic_order": "none", "dimensions_of_bonding": 3, "is_polar": false, "nearest_neighbours_Å": {"Zn–O": 1.98, "Zn–S": 2.32, "Ba–O": 2.86}, "neighbours": {"Ba": "4 O at 2.86 Å and 4 S (2 at 3.25 and 2 at 3.26 Å) [1 more S at 3.86 Å]", "Zn": "2 O at 1.98 Å (101° apart) and 2 S at 2.32 Å [ZnO₂S₂ tetrahedron, angles 101 to 117°]", "O": "2 Zn at 1.98 Å (180° apart) and 4 Ba at 2.86 Å", "S": "2 Zn at 2.32 Å (117° apart) and 4 Ba (2 at 3.25 and 2 at 3.26 Å)"}, "shortest_distances_of_other_pairs_Å": {"Ba–Zn": 3.3, "Ba–Ba": 3.95, "Zn–Zn": 3.95}, "lowest_mixture_of_other_formulas": [{"formula": "BaS", "space_group": "Fm-3m", "share_of_atoms": 0.5, "formation_energy_eV_per_atom": -2.428, "structure_is_from": "the Materials Project"}, {"formula": "ZnO", "space_group": "P6_3mc", "share_of_atoms": 0.5, "formation_energy_eV_per_atom": -1.636, "structure_is_from": "the Materials Project"}], "energy_above_that_mixture_meV_per_atom": -22}, "measured": ["Measured at 240 K: a = 3.962 Å, b = 12.854 Å and c = 6.117 Å (Broadley et al., Inorganic Chemistry, 2005; COD 4310117). The relaxed volume is 0.3% larger. In the measured cell, the relaxed fractional coordinates put every atom within 0.03 Å of its measured place.", "The measured optical gap is 3.9 ± 0.3 eV, at an unstated temperature, by diffuse-reflectance spectroscopy, taken here to be of the form with space group Cmcm (Broadley et al., Inorganic Chemistry, 2005).", "Measured: volume 19.47 Å³/atom (240 K, diffraction)."], "structure": {"cell": {"a": 3.954, "b": 12.904, "c": 6.124}, "sites": [["Ba", "4c", 0, 0.3926, 0.25], ["Zn", "4c", 0, 0.0971, 0.25], ["O", "4a", 0, 0, 0], ["S", "4c", 0, 0.6918, 0.25]], "relaxed_in": "r²SCAN", "before_relaxation": {"source": "a measured one from the Crystallography Open Database", "space_group": "Cmcm", "cell": {"a": 3.962, "b": 12.854, "c": 6.117}, "sites": [["Ba", "4c", 0, 0.3921, 0.25], ["Zn", "4c", 0, 0.0978, 0.25], ["O", "4a", 0, 0, 0], ["S", "4c", 0, 0.6939, 0.25]]}}, "notes_on_the_results": {"notes": ["Through its 4 O and 4 S, Ba shares faces with 2 Ba, edges with 6 Ba and 7 Zn, and corners with 6 Ba and 2 Zn. Through its 2 O and 2 S, Zn shares edges with 7 Ba, and corners with 2 Ba and 4 Zn (Zn–S/O–Zn 117 to 180°).", "The formation energy is relative to bcc Ba, hcp Zn, O₂ molecules and orthorhombic S₈.", "The relaxed crystal is itself among the listed phases, one from the Materials Project, and the Materials Project or the COD lists a sample in its space group.", "No moments survive from a start with parallel spins.", "The band gap is indirect, from Γ to the zone-boundary point k = (0, 1, 0). The least direct gap lies at Γ. Here k is in the reciprocal axes of the conventional cell."]}, "run_times": {"relaxation_and_ground_state": ["r²SCAN single point, 2 runs (8 atoms): 6 s (60 k-points, spin-polarised) and 12 s (240 k-points) on 4 vCPUs (Intel Xeon).", "r²SCAN relaxation (8 atoms, 60 k-points, 6 steps): 13 s on 4 vCPUs (Intel Xeon).", "r²SCAN single point with band energies, 2 runs (8 atoms, 60 k-points): 10 s (bands at 8 k-points) and 18 s (bands at 83 k-points) on 4 vCPUs (Intel Xeon).", "Together these used 3.9 vCPU-minutes."]}}